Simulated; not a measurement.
{"material": "amorphous Sb₃₉As₂₂Te₃₉", "family": "selector and phase-change alloys", "design": {"base": "Te", "second": "As", "second_percent": 22, "third": "Sb", "third_percent": 39, "fourth": null, "fourth_percent": 0}, "nominal_atomic_percent": {"As": 22.0, "Sb": 39.0, "Te": 39.0}, "method": "One cell of this glass, which learned potentials quenched from the melt and DFT then relaxed. One cell's values scatter about the glass's. The melts were cooled under a load, which was chosen to bring six trial glasses near their measured densities. So fast a quench leaves more disorder than a real glass has, and the composition may really crystallise or unmix. VASP then calculated the cells in r²SCAN+rVV10 at one k-point, without spin. A cell counts as relaxed if no force is over 0.15 eV/Å. A learned potential proposes how the ions follow a strain or a field, and directions in which it slides are pinned. That can leave one cell's modulus a fifth too high. The moduli are Voigt's averages, an upper bound. Neighbours are counted within 0.4 Å of the sum of their covalent radii but not across four-membered rings, and their means are over the atoms. The mean bond length averages each kind of bond's median. The formation energy is from the elements' crystals and molecules, whose runs had their own cutoff and k-meshes, with no correction. The electrons' responses are plain r²SCAN's. The spectrum is of independent electrons on a finer mesh, with the empty bands raised by HSE06's shift. Tauc's line is fitted where α is 100,000 to 400,000 per cm. The index is at 1550 nm, from that spectrum alone. The index leaves out the defects' absorption, below the Tauc gap or under 0.25 eV in r²SCAN. A nearly gapless cell's index can be a fifth from the others'.", "check_against_measurements": {"summary": "Against measurements on chalcogenide films and glasses, this method's mean error, and its root-mean-square error in a change, were: density 3% low and 4% (32 cases, and 1 with no value); Young's modulus 14% low and 20% (32 cases); index 7% high and 11% (18 cases); dielectric constant κ 4% high and 24% (8 cases, and 2 with no value); Tauc gap 22% low and 29% (27 cases). Over amorphous materials of all sorts, they were 1% high and 2% for 50 bond lengths, and 1% high and 13% for 53 coordination numbers. Between like materials the Tauc gap did no better than predicting no change. There were too few cases to judge dielectric constant κ. No formation energy or thermal conductivity was compared.", "properties": {"density": {"bar": "met", "least_change_taken_as_resolved": "10%"}, "Young's modulus": {"bar": "missed, with an error in a change of 20%, against a bar of 13% and 44% for predicting no change", "least_change_taken_as_resolved": "22%"}, "refractive index": {"bar": "missed, with an error in a change of 11%, against a bar of 3.5% and 22% for predicting no change", "least_change_taken_as_resolved": "13%"}, "mean bond length": {"bar": "missed, with an error in a change of 2.7% among films, against a bar of 2% and 22% for predicting no change", "least_change_taken_as_resolved": "4%"}, "mean coordination number": {"bar": "missed, with an error in a change of 13% (15% among films), against a bar of 10% and 69% for predicting no change", "least_change_taken_as_resolved": "17%"}}, "failed": {"Tauc gap, between like materials": "an error in a change of 29%, against a bar of 9% and 24% for predicting no change"}}, "atoms_in_the_cell": {"As": 22, "Sb": 38, "Te": 38}, "density_g_per_cm3": 5.776, "youngs_modulus_gpa": 21.189, "mean_coordination": 2.673, "mean_bond_length_angstrom": 2.785, "formation_energy_ev_per_atom": 0.063, "refractive_index": 5.134, "tauc_gap_ev": 0.58, "bulk_modulus_gpa": 17.683, "shear_modulus_gpa": 8.148, "hse06_gap_between_levels_at_gamma_ev": 0.819, "failures": ["It gave no response to a field. Its Born charges missed their sum rule by over 0.1 e an atom, as a stalled run's can, and it is left out."], "structure_from_the_learned_potential": {"cubic_cell_side_angstrom": 14.539, "positions_angstrom": {"As": [[7.409, 4.109, 0.833], [12.619, 10.452, 14.359], [9.773, 5.898, 7.379], [14.219, 5.196, 2.903], [12.254, 12.66, 8.65], [9.45, 12.603, 8.791], [14.396, 7.827, 0.072], [12.896, 5.417, 8.846], [12.332, 13.828, 12.438], [13.129, 7.852, 8.764], [11.944, 6.708, 12.69], [3.833, 8.868, 5.656], [9.946, 14.332, 11.886], [6.813, 11.943, 6.271], [6.735, 2.683, 13.383], [4.431, 12.251, 5.839], [3.124, 2.217, 13.063], [4.85, 1.88, 0.2], [3.412, 8.219, 13.616], [9.553, 11.945, 11.163], [0.14, 8.234, 2.454], [7.38, 5.884, 7.801]], "Sb": [[10.04, 4.812, 0.582], [0.345, 5.102, 10.586], [0.209, 13.735, 8.603], [5.605, 4.536, 5.35], [10.356, 4.187, 3.645], [12.871, 4.595, 5.105], [4.026, 9.9, 9.544], [9.804, 10.016, 6.613], [7.038, 1.16, 7.903], [10.729, 5.874, 10.413], [11.69, 1.681, 2.85], [10.504, 8.903, 13.615], [7.649, 3.941, 9.625], [12.545, 9.827, 2.48], [9.943, 7.453, 5.176], [1.387, 9.942, 13.845], [12.232, 11.485, 11.124], [2.079, 5.871, 3.847], [12.848, 12.547, 4.586], [13.258, 4.438, 0.096], [8.109, 9.849, 2.491], [5.489, 5.993, 1.426], [4.989, 0.167, 4.705], [4.059, 6.451, 6.969], [5.217, 10.138, 14.009], [0.108, 0.682, 11.159], [13.639, 1.603, 7.443], [1.701, 10.471, 2.202], [5.139, 4.739, 12.539], [3.978, 0.797, 10.915], [1.532, 0.171, 13.994], [6.679, 12.952, 8.779], [4.014, 8.832, 2.942], [7.181, 7.966, 9.552], [5.3, 13.804, 0.059], [13.396, 3.151, 12.07], [11.475, 12.834, 0.323], [1.254, 8.143, 8.372]], "Te": [[1.39, 2.649, 9.366], [3.678, 12.816, 8.343], [8.385, 11.531, 0.21], [13.8, 13.522, 1.812], [13.795, 8.088, 11.426], [9.708, 11.629, 4.125], [6.85, 6.668, 3.807], [1.015, 13.118, 5.463], [9.788, 3.433, 6.526], [1.276, 10.473, 10.054], [11.545, 0.162, 5.92], [10.733, 3.126, 11.328], [10.681, 2.075, 0.204], [3.615, 7.437, 11.16], [4.807, 3.78, 9.857], [5.943, 10.912, 11.375], [7.424, 2.441, 2.877], [6.662, 0.355, 11.535], [6.849, 9.308, 6.737], [1.555, 5.172, 6.538], [12.764, 10.687, 7.024], [1.265, 9.396, 5.823], [14.362, 2.627, 2.093], [2.964, 12.918, 12.354], [1.319, 5.646, 14.3], [12.728, 7.382, 5.549], [7.693, 5.922, 11.801], [3.025, 13.813, 1.816], [7.055, 8.018, 0.033], [5.563, 11.182, 2.978], [9.878, 8.806, 9.614], [4.386, 1.742, 7.017], [3.771, 3.693, 3.278], [10.609, 7.847, 1.751], [7.792, 0.26, 5.315], [7.73, 14.308, 1.57], [0.993, 1.358, 5.35], [10.229, 0.577, 9.386]]}}, "structure_relaxed_by_dft": {"cubic_cell_side_angstrom": 14.733, "positions_angstrom": {"As": [[7.628, 4.178, 0.866], [12.702, 10.631, 0.222], [9.992, 6.14, 7.665], [14.475, 5.317, 2.979], [12.297, 12.446, 9.117], [9.888, 13.141, 8.895], [14.691, 8.083, 0.138], [13.234, 5.242, 9.228], [12.136, 13.895, 13.067], [13.422, 7.707, 8.949], [12.407, 6.992, 12.841], [3.867, 9.072, 5.755], [9.89, 14.578, 12.283], [6.876, 11.982, 6.338], [6.99, 2.836, 13.517], [4.435, 12.25, 6.107], [3.212, 2.522, 13.192], [5.01, 2.057, 0.061], [3.418, 8.237, 13.906], [9.4, 12.33, 11.222], [0.191, 8.369, 2.538], [7.559, 5.997, 7.797]], "Sb": [[10.452, 4.661, 1.005], [0.38, 4.745, 11.041], [14.594, 13.674, 8.405], [5.779, 4.613, 5.207], [10.569, 3.99, 3.918], [13.131, 4.531, 5.142], [4.089, 9.872, 9.848], [9.972, 10.062, 6.731], [7.101, 1.102, 7.801], [11.112, 5.866, 10.737], [12.364, 1.712, 3.031], [10.813, 9.012, 13.827], [7.819, 3.973, 9.551], [12.564, 9.678, 2.766], [10.227, 7.459, 5.303], [1.564, 10.139, 14.131], [11.922, 11.542, 11.702], [2.141, 6.033, 3.969], [13.287, 12.564, 4.413], [13.464, 4.993, 0.005], [8.103, 10.245, 2.384], [5.709, 6.064, 1.392], [4.787, 14.647, 4.812], [4.322, 6.551, 6.902], [5.364, 9.969, 14.355], [14.579, 0.409, 10.86], [13.404, 1.363, 7.356], [1.741, 10.605, 2.294], [5.509, 4.955, 12.686], [3.971, 1.38, 10.815], [1.558, 0.627, 14.299], [6.776, 13.122, 8.842], [4.195, 9.192, 3.006], [7.19, 8.184, 9.367], [5.42, 14.216, 14.274], [13.573, 2.964, 12.741], [11.26, 12.862, 0.717], [1.324, 8.062, 8.435]], "Te": [[1.175, 2.497, 9.427], [3.945, 12.97, 8.668], [8.374, 11.704, 14.626], [13.818, 13.739, 1.867], [14.175, 8.444, 11.492], [9.917, 11.733, 3.855], [7.125, 6.681, 3.735], [1.188, 13.472, 5.196], [10.168, 3.574, 7.255], [1.325, 10.577, 9.915], [11.588, 14.561, 5.691], [10.886, 3.369, 12.047], [10.911, 1.856, 0.608], [3.585, 7.503, 11.425], [4.818, 4.123, 10.021], [5.655, 11.141, 11.813], [7.378, 2.345, 2.766], [6.636, 0.638, 11.364], [6.988, 9.33, 6.624], [1.851, 5.205, 6.683], [12.863, 10.638, 7.37], [1.263, 9.187, 5.813], [0.081, 2.947, 1.85], [1.908, 13.624, 12.074], [1.461, 5.924, 14.532], [12.956, 7.267, 5.847], [7.961, 6.026, 11.708], [3.144, 13.864, 1.329], [7.279, 7.888, 14.485], [5.593, 11.694, 3.051], [9.86, 9.128, 9.533], [4.455, 1.725, 7.036], [3.829, 3.854, 3.259], [10.532, 7.9, 1.722], [7.634, 0.074, 5.137], [7.703, 14.446, 1.206], [0.721, 1.439, 5.35], [10.5, 0.83, 9.885]]}}, "run_times": ["melt and quench on a learned NEP in LAMMPS, and an anneal on PET-MAD-S 1.6, 6 runs (98 to 102 atoms): 702 to 991 s each on 4 vCPUs (Intel Xeon).", "r²SCAN+rVV10 relaxation in VASP, 6 runs (98 to 102 atoms): 728 to 1,580 s each on 16 vCPUs (AMD EPYC, Intel Xeon).", "r²SCAN response to a field in VASP, 3 runs (98 to 102 atoms): 3,484 to 12,832 s each on 16 vCPUs (AMD EPYC).", "r²SCAN+rVV10 elastic constants in VASP, 6 runs (98 to 102 atoms): 745 to 1,494 s each on 16 vCPUs (AMD EPYC, Intel Xeon).", "HSE06 levels in VASP, 4 runs (98 to 102 atoms): 135 to 227 s each on 16 vCPUs (AMD EPYC, Intel Xeon).", "r²SCAN optical spectrum in VASP, 4 runs (98 to 102 atoms): 370 to 698 s each on 16 vCPUs (AMD EPYC, Intel Xeon).", "r²SCAN+rVV10 force constants in VASP (102 atoms): 664 s on 16 vCPUs (AMD EPYC).", "r²SCAN response to a field in VASP, with no result: 92 s on 16 vCPUs (AMD EPYC)."]}